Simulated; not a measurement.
{"formula": "Na2PaSb2Se6", "space_group": "C2/m", "property": "electric field gradients and quadrupole couplings", "method": {"name": "r²SCAN+rVV10", "program": "dft", "known_error": "In our tests on 74 crystals, none a known magnet or with a U, 83 quadrupole couplings lay typically 10% from the measured ones, but small ones can be far off, and in four salts with nearly degenerate d orbitals Fe's Mössbauer splittings were mostly 1.6 to 3 times too large."}, "notes": ["The gradients are for atoms at rest. Vzz is the tensor's principal value of largest size. A coupling is the size of eQVzz/h, for the isotope's tabulated quadrupole moment Q (Stone, IAEA, INDC(NDS)-0833, 2021). A site's number counts its element's sites in the structure's order.", "Spin–orbit coupling is left out, which can move the gradients at and beside Pa and Sb. In our tests it moved some heavy elements' by next to nothing, and Bi's in Bi₂Se₃ by over half.", "The gradients are those of the magnetic state, whose order, uneven filling of the orbitals or slight distortion can give a site a gradient or an asymmetry that the structure's symmetry forbids. Where it makes a site's atoms differ, the largest is given. An NQR line leaves out the hyperfine field of that order, which would split it.", "The remaining notes are on the crystal's structure and ground state.", "Few compounds of Pa have been made, so a missing competing phase is likelier than usual.", "A partly filled 5f shell has several states in r²SCAN, and a calculation can end in one that is up to 0.1 eV per atom above the lowest, with another gap and another ranking of the magnetic orders.", "r²SCAN puts the filled 5f levels of protactinium too high and the empty ones too low, so the real gap may be much wider than r²SCAN's.", "With spin–orbit coupling a gap in r²SCAN+rVV10 is usually too narrow, so it needn't be nearer the real one than the gap without.", "r²SCAN+rVV10 can choose the wrong magnetic order, or give one to a crystal that really has none."], "caution": "The crystal's structure or ground state is in some doubt; see the notes after the results.", "values": {"sites": {"Na": {"Vzz_1e21_V_per_m2": 0.26, "asymmetry": 0.27, "isotope": "23Na", "quadrupole_coupling_size_MHz": 0.647, "highest_NQR_line_MHz": 0.327}, "Pa": {"Vzz_1e21_V_per_m2": null}, "Sb": {"Vzz_1e21_V_per_m2": 3.63, "asymmetry": 0.67, "Vzz_axis": "towards a neighbouring Se", "isotope": "121Sb", "quadrupole_coupling_size_MHz": 47.7, "highest_NQR_line_MHz": 13.3}, "Se1": {"Vzz_1e21_V_per_m2": -16.3, "asymmetry": 0.02}, "Se2": {"Vzz_1e21_V_per_m2": -16.7, "asymmetry": 0.15}}}, "structure": {"cell": {"a": 7.174, "b": 12.437, "c": 7.304, "beta": 109.89}, "sites": [["Na", "4g", 0, 0.1682, 0], ["Pa", "2c", 0, 0, 0.5], ["Sb", "4h", 0, 0.3307, 0.5], ["Se", "4i", 0.2482, 0, 0.2668], ["Se", "8j", 0.2452, 0.168, 0.7323]], "relaxed_in": "r²SCAN+rVV10", "starting_structure": "a calculated one from the Alexandria database"}, "ground_state": {"method": "r²SCAN+rVV10", "program": "dft", "energy_above_hull_meV_per_atom": 45, "magnetic_order": "ferromagnetic", "kind_of_order_is_decided_in_this_method": false}, "notes_on_the_results": {"notes": ["In 10²¹ V/m², Vzz comes out as +12.0 (asymmetry 0.74) at Pa. That isn't given as a value, since the f shell may be partly filled, and this calculation can't be relied on for which of its orbitals are filled.", "By Löwdin's projections, Sb's p orbital along the axis of Vzz holds 0.76 electrons, and the two across it 0.79 each on average. These counts move charge from anions to cations, so they compare only between sites with like neighbours, and to about 0.03 electron. In our tests an imbalance of under 0.2 electron followed the gradient poorly.", "The remaining notes are on the crystal's structure and ground state.", "The ground state's moments on protactinium are the spins alone, without the orbital moments that spin–orbit coupling brings. The real moments on protactinium, and their order, may be quite different, or they may vanish.", "The magnetic order is undecided, since the lowest states are too close to rank with confidence.", "The magnetic order is in doubt, since the runs that ranked the orders may have filled the orbitals differently."]}, "run_times": {"this_property": ["r²SCAN+rVV10 single point with electric field gradients (11 atoms, 135 k-points, spin-polarised): 62 s on 16 vCPUs (Intel Xeon).", "r²SCAN+rVV10 single point (11 atoms, 135 k-points, spin-polarised): 84 s on 16 vCPUs (Intel Xeon).", "Together these used 39 vCPU-minutes."]}}